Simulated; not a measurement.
{"reaction": "Ta(vinyl)Cl4 → TaCl4 + vinyl", "what": "Loss of vinyl from tetrachloro(vinyl)tantalum as a radical, in the gas", "ligands": {"vinyl": "vinyl"}, "about": "Each species is calculated as one uncharged molecule in vacuum, in its lowest form found, whatever its form in a real solid, liquid or vapour. Molecules are chosen to fill series, and some have never been made.", "series": ["Loss of X from TaCl4X as a radical, in the gas"], "method": {"program": "The DFT code, in Gaussian basis sets, with all electrons and scalar relativity (X2C).", "structures": "Shapes, conformers and spins were searched with the learned potential OrbMol-v2. The lowest few of each spin were then relaxed in PBE0-D3(BJ), which also gave the harmonic vibrations. That used x2c-TZVPPall on C and H, and the energies' basis on other atoms.", "energies": "Single points on those structures, each with a search for lower electronic states, in x2c-TZVPPall (quadruple zeta from K on) with added diffuse functions, and with no counterpoise correction. Open shells are unrestricted, and so is a singlet where that lowers it. Each species has the spin that is lowest in ωB97M-V, which is the main method. ωB97M(2) is a double hybrid. Its second-order term can fail badly for a partly filled d shell, above all in the first row.", "CCSD(T)": "On restricted Hartree–Fock orbitals, in x2c-TZVPPall, plus MP2's change on going to x2c-QZVPPall with added diffuse functions. Hf to Hg instead have cc-pwCVTZ-PP and cc-pwCVQZ-PP, with core potentials. The valence is correlated, with any shells just under it, and the rest is frozen. It isn't extrapolated to a complete basis.", "thermal_terms": "An ideal gas at 1 bar, of rigid rotors with PBE0-D3(BJ)'s unscaled harmonic vibrations. The entropy of modes under about 100 cm⁻¹ is damped by Grimme's formula. Only one conformer counts, so entropies and free energies of floppy molecules are rough. All the methods share these terms, and the spin–orbit shift.", "charges_and_bond_orders": "Intrinsic charges and spin populations come from the DFT code's own form of intrinsic atomic orbitals, and bond orders are Wiberg–Mayer indices in similar orbitals.", "spin_orbit_coupling": "Its shift is that of self-consistent two-component PBE0, in a triple-zeta basis with spin–orbit core potentials on heavy atoms. A light degenerate radical has its first-order lowering instead, and a free F, Cl or Br atom has its hydride's shift plus that lowering (an atom's from the DFT code's built-in PBE atom)."}, "check_against_measurements": "This reaction counts as unchecked, as the check had too few cases like it. On 30 measured transition metals' bond enthalpies (nearly all to F, Cl or methyl, and none of them to Zr or Hf), ωB97M-V is off by a mean of 18 kJ/mol (4.8%), and passes the marks that were set beforehand.", "check_of_the_search": "Of 139 random reactions that were searched again, with 2.5 times the effort and other random starts, 0 of 263 species and 2 of 32 saddles came out over 4 kJ/mol lower. The largest fall in a barrier was 41 kJ/mol (13%). The reaction enthalpies moved by a mean of 0.1 kJ/mol (0.04%). That leaves out 1 whose repeat hadn't ended.", "products_less_reactants": {"enthalpy_at_298_K_kJ_per_mol": {"ωB97M-V": 252.2, "PBE0-D3(BJ)": 255.8, "r²SCAN-D4": 250.5, "ωB97M(2)": 268.4, "CCSD(T)": 262.4}, "agreement": "The 5 values agree on its sign. They span 18 kJ/mol, or 7% of ωB97M-V's.", "its_parts_kJ_per_mol": {"ωB97M-V electronic energy": 266.5, "spin–orbit shift": -2.3, "PBE0-D3(BJ) zero-point energy": -14.7, "heating to 298 K": 2.7}, "PBE0-D3(BJ)_entropy_at_298_K_J_per_mol_K": 171, "ωB97M-V_Gibbs_energy_at_1_bar_kJ_per_mol": {"298 K": 201, "500 K": 166, "700 K": 132}, "D3(BJ)_dispersion's_part_of_PBE0's_value_kJ_per_mol": 14.7}, "the_broken_bond_in_PBE0-D3(BJ)": {"ligand": "vinyl", "distances_Å": {"Ta–C": 2.118}, "bond_order": 0.93, "relaxed_force_constant_N_per_m": 222, "ligand's_intrinsic_charge_e": -0.2, "ligand's_Bader_charge_e": -0.36, "electronic_energy_to_part_the_unrelaxed_fragments_kJ_per_mol": 359, "their_relaxation_afterwards_kJ_per_mol": {"the rest": -67, "the ligand": -21}}, "ceilings_on_the_rate": {"method": "A rough ceiling, as no path was searched: the equilibrium constant, times the rate at which the two products would rejoin if every collision of hard spheres 5 Å across did so, and at most kT/h. A barrier to rejoining, a change of spin or the need to line up makes the real rate lower, perhaps by powers of ten. It's the forward rate alone, in the high-pressure limit, so a small molecule at a reactor's pressure can be far slower, and a surface far faster. The rates aren't checked against measurements, and an error of 10 kJ/mol changes one 8-fold at 300 °C. The methods share their entropies, whose error can be tenfold too, and isn't in the spread.", "200 °C": {"log10_of_the_rate_per_s": {"ωB97M-V": -9.0, "PBE0-D3(BJ)": -9.4, "r²SCAN-D4": -8.8, "ωB97M(2)": -10.8, "CCSD(T)": -10.1}, "spread_across_methods_in_powers_of_ten": 2.0, "in_ωB97M-V": {"set_by": "the products' parting", "ΔH_kJ_per_mol": 251, "log10_of_the_prefactor_of_exp(−ΔH/RT)_per_s": 18.7}}, "300 °C": {"log10_of_the_rate_per_s": {"ωB97M-V": -4.2, "PBE0-D3(BJ)": -4.5, "r²SCAN-D4": -4.0, "ωB97M(2)": -5.7, "CCSD(T)": -5.1}, "spread_across_methods_in_powers_of_ten": 1.6, "in_ωB97M-V": {"set_by": "the products' parting", "ΔH_kJ_per_mol": 250, "log10_of_the_prefactor_of_exp(−ΔH/RT)_per_s": 18.6}}, "400 °C": {"log10_of_the_rate_per_s": {"ωB97M-V": -0.8, "PBE0-D3(BJ)": -1.1, "r²SCAN-D4": -0.7, "ωB97M(2)": -2.1, "CCSD(T)": -1.6}, "spread_across_methods_in_powers_of_ten": 1.4, "in_ωB97M-V": {"set_by": "the products' parting", "ΔH_kJ_per_mol": 249, "log10_of_the_prefactor_of_exp(−ΔH/RT)_per_s": 18.5}}}, "species": [{"species": "Ta(vinyl)Cl4", "name": "tetrachloro(vinyl)tantalum", "formula": "C2H3Cl4Ta", "spin": "singlet", "starts_relaxed": {"by the learned potential": 32, "by DFT, until clearly higher": 1}, "in_PBE0-D3(BJ)": {"bonds_to_the_centre": [{"ligand": "vinyl", "count": 1, "distances_Å": {"Ta–C": 2.118}, "bond_order": 0.93, "relaxed_force_constant_N_per_m": 222, "ligand's_intrinsic_charge_e": -0.2}, {"ligand": "Cl", "count": 2, "distances_Å": {"Ta–Cl": 2.276}, "bond_order": 1.04, "relaxed_force_constant_N_per_m": 246, "ligand's_intrinsic_charge_e": -0.27}, {"ligand": "Cl", "count": 2, "distances_Å": {"Ta–Cl": 2.313}, "bond_order": 0.95, "relaxed_force_constant_N_per_m": 224, "ligand's_intrinsic_charge_e": -0.31}], "angles_degrees": {"C–Ta–Cl": [85, 88, 117, 118], "Cl–Ta–Cl": [91, 92, 125, 173]}, "centre's_charge_e": {"intrinsic": 1.34, "Bader": 2.54}, "dipole_moment_D": 1.77, "highest_filled_level_eV": -8.55, "orbital_gap_eV": 5.2, "zero_point_energy_kJ_per_mol": 123.5, "entropy_at_298_K_J_per_mol_K": 445, "strongest_harmonic_infrared_bands_[cm⁻¹,km/mol]": [[367, 161], [399, 106], [462, 41], [531, 50], [1428, 35]], "atoms_Å": "Ta 0.000 0.000 0.000; C -0.075 0.783 -3.008; C 0.113 -0.183 -2.107; H -0.105 0.560 -4.072; H -0.214 1.822 -2.732; H 0.233 -1.196 -2.486; Cl -1.953 0.732 0.911; Cl -0.782 -2.176 -0.050; Cl 1.846 -0.609 1.174; Cl 0.761 2.169 -0.223"}}, {"species": "TaCl4", "name": "tantalum tetrachloride", "formula": "Cl4Ta", "spin": "doublet", "⟨S²⟩_in_ωB97M-V": 0.752, "starts_relaxed": {"by the learned potential": 16, "by DFT, until clearly higher": 5}, "in_PBE0-D3(BJ)": {"bonds_to_the_centre": [{"ligand": "Cl", "count": 4, "distances_Å": {"Ta–Cl": 2.266}, "bond_order": 1.06, "relaxed_force_constant_N_per_m": 278, "ligand's_intrinsic_charge_e": -0.29}], "angles_degrees": {"Cl–Ta–Cl": [103, 124]}, "centre's_charge_e": {"intrinsic": 1.15, "Bader": 2.23}, "centre's_intrinsic_spin_population": 0.91, "dipole_moment_D": 0.0, "highest_filled_level_eV": -5.84, "orbital_gap_eV": 2.72, "zero_point_energy_kJ_per_mol": 12.6, "entropy_at_298_K_J_per_mol_K": 382, "strongest_harmonic_infrared_bands_[cm⁻¹,km/mol]": [[107, 7], [392, 58], [406, 204]], "atoms_Å": "Ta 0.000 0.000 0.000; Cl 0.661 -1.938 -0.971; Cl 1.082 1.975 -0.246; Cl 0.254 -0.437 2.209; Cl -1.998 0.399 -0.992"}}, {"species": "vinyl", "name": "vinyl radical", "formula": "C2H3", "smiles": "[CH]=C", "spin": "doublet", "⟨S²⟩_in_ωB97M-V": 0.762}], "run_times": ["search over shapes, conformers and spins, with the learned potential OrbMol-v2, 3 runs (5 to 10 atoms): 14 to 55 s each on 4 vCPUs (AMD EPYC).", "PBE0-D3(BJ) relaxations and vibrations, in the DFT code (10 atoms): 278 s on 8 vCPUs (AMD EPYC).", "single points in four functionals, with PBE0's charges and bond orders, in the DFT code (10 atoms): 117 s on 8 vCPUs (AMD EPYC).", "PBE0-D3(BJ) relaxations and vibrations, in the DFT code, 2 runs (5 atoms): 19 to 1,761 s each on 4 vCPUs (AMD EPYC).", "single points in four functionals, with PBE0's charges and bond orders, in the DFT code, 2 runs (5 atoms): 16 to 140 s each on 4 vCPUs (AMD EPYC).", "PBE0 single points without and with spin–orbit coupling, in the DFT code, 3 runs (5 to 10 atoms): 5 to 47 s each on 4 vCPUs (AMD EPYC).", "CCSD(T) in a triple-zeta basis, and MP2 in a quadruple-zeta one, in the DFT code, 2 runs (5 to 10 atoms): 214 to 239 s each on 16 vCPUs (AMD EPYC).", "CCSD(T) in a triple-zeta basis, and MP2 in a quadruple-zeta one, in the DFT code (5 atoms): 8 s on 4 vCPUs (AMD EPYC).", "PBE0-D3(BJ) single points of the two unrelaxed fragments, in the DFT code (5 atoms): 26 s on 4 vCPUs (AMD EPYC)."]}